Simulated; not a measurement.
{"formula": "Zn2V2O7", "space_group": "C2/c", "property": "point defect", "of": {"defect": "O vacancy", "site": ["O", "8f", 0.2169, 0.4163, 0.1143]}, "method": {"name": "HSE06 supercell at one k-point, with the atoms held where r²SCAN left them after a search in PBEsol, and corrected for its size", "program": "VASP 6.6.1, with our DFT code for the band gap and the permittivities, and pydefect 0.10.1 for the correction", "known_error": "Seven anion vacancies' levels were 0.5 eV from measured ones on average."}, "notes": ["Only the nearest neighbours are listed, so longer bonds may be left out.", "In such a compound of V, HSE06's gap may be too wide as well as too narrow, and the levels' depths err with it.", "The remaining notes are on the crystal's structure and ground state.", "In our tests on thirteen oxides of pentavalent V, the gap in r²SCAN was from 13% narrower than the measured one to 30% wider, and more often wider."], "caution": "Some of these results are doubtful; see the notes after them.", "structure": {"cell": {"a": 7.47, "b": 8.262, "c": 10.1, "beta": 111.62}, "sites": [["Zn", "8f", 0.1773, 0.0744, 0.4791], ["V", "8f", 0.2436, 0.255, 0.7936], ["O", "4e", 0, 0.6879, 0.25], ["O", "8f", 0.1108, 0.096, 0.105], ["O", "8f", 0.2156, 0.2703, 0.3618], ["O", "8f", 0.2169, 0.4163, 0.1143]], "relaxed_in": "r²SCAN", "starting_structure": "a calculated one from the Materials Project"}, "values": {"host_band_gap_eV": 4.04, "stable_charges": [2, 1, 0], "further_charges_may_be_stable": true, "transition_levels": [{"charges": "+2/+1", "above_valence_band_eV": 2.28, "below_conduction_band_eV": 1.76}, {"charges": "+1/0", "above_valence_band_eV": null, "below_conduction_band_eV": null}]}, "ground_state": {"method": "r²SCAN", "program": "our DFT code", "energy_above_hull_meV_per_atom": 0, "magnetic_order": "none"}, "notes_on_the_results": {"notes": ["Charges from +2 to −2 were calculated, in a supercell of 88 atoms whose images lie 10.1 Å apart. There, at one mean-value k-point, away from Γ, VASP relaxed 15 defect structures with PBEsol, and then, with r²SCAN, the best at each charge that the defect held. A relaxation stops, often at its first step in the second functional, once it is predicted to gain under 4 meV more in the first or 8 meV in the second, and that gain is counted. One that runs out of steps may have up to 50 meV left. The size correction (after Kumagai and Oba) uses a static permittivity of 8.7 to 10.6 by axis. Of three sites it is on the one that is lowest at a charge of +2, by 1.37 and 2.06 eV in PBEsol. Its other charges were started only there, and on another site its levels may differ. Of the four sites that O has, only three were calculated.", "VASP then ran HSE06 on five of the defect's structures and on the perfect cell, with the atoms held. Those are the states that were stable in r²SCAN or might become so, and the hybrid hasn't tested any other charge. The valence-band top is the perfect cell's highest level, moved by r²SCAN's step from its k-point to the true top, and the gap of 4.0 eV is HSE06's by our DFT code.", "As the Fermi level rises through the gap, the defect's charge goes from +2 to +1, then 0. (+2/+1) lies 2.28 eV above the valence-band top and 1.76 eV below the conduction-band bottom. (+1/0) isn't settled: at a charge of 0, a further electron may well be held like the one before it, but this method can't show by how much. Whatever that state's energy, the charges +1 and −1 cross 3.98 eV above the valence-band top and 0.06 eV below the conduction-band bottom, so the donor level is at least that deep. It isn't known whether the defect can turn negative.", "Counting from the valence-band top, the study from r²SCAN's energies, in the same gap, has (+2/+1) at 2.40 eV; (+1/0) not settled; (0/−1) not settled. That study's energy at a charge of +1 isn't plain r²SCAN's, whose self-interaction tends to spread a carrier. The trapped electron's energy is taken from its orbital, as calculated in the same structure without that carrier. Not all of that study's levels are settled.", "At a charge of +2, one V atom nearby moves 1.1 Å away from the site, and then has 4 O at 1.67 to 1.84 Å. At a charge of +1, with one unpaired electron and 78% of the atoms' spin on one V, one V atom nearby moves 1.1 Å away from the site, and then has 4 O at 1.68 to 1.80 Å.", "At a charge of −1, HSE06 leaves a force of 2.0 eV/Å, net of any in the perfect cell, on an atom of a localised state that misses being stable by 0.13 eV, so that state might gain up to some tenths of an eV by relaxing. With self-interaction taken out, the study in r²SCAN traps an electron 1.64 eV from the conduction-band bottom, at a charge of +1. Methods can differ by half an eV or more on such a carrier, even on one structure.", "These further numbers aren't settled. By HSE06's own states, at +2, +1, 0 and −1, (+1/0) lies 0.30 eV inside the conduction band."]}, "run_times": {"this_property": ["Our DFT code, r²SCAN single point (22 atoms, 30 k-points): 11 s on 4 vCPUs (AMD EPYC).", "Our DFT code, HSE06 single point with band energies (22 atoms, 30 k-points, bands at 2 k-points): 1.9 min on 16 vCPUs (AMD EPYC).", "Our DFT code, r²SCAN single point with band energies (22 atoms, 75 k-points, bands at 4 k-points): 13 s on 4 vCPUs (AMD EPYC).", "Our DFT code, r²SCAN DFPT Γ-point phonons, permittivity and Born charges with their ground state (22 atoms, 48 k-points, further k-points of its own for the field's response): 45 s on 16 vCPUs (AMD EPYC).", "pydefect, finite-size charge corrections, 25 runs: 2 to 3 s each on 4 vCPUs, summing to 60 s.", "Its runs, timed or not, include those on the perfect crystal, and the semilocal search for the defect's structures."]}}